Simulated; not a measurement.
{"fragment": "SiH3Cl", "formula": "SiH3Cl", "face": "Ti₅Si₃(0001)", "about": "Part of a network of reactions for the thermal atomic layer deposition of Ti5Si3 on itself. The slab was cut from the crystal at rev-vdW-DF2's lattice (a = 7.444, c = 5.105 Å), and is 7.7 Å thick, with its lowest 53% of atoms held and Si and Ti outermost. In rev-vdW-DF2 it had the lowest surface energy of 13 endings of 3 low-index faces that aren't polar, each in its smallest cell, at chemical potentials midway between those of the film's equilibria with its two neighbouring solids. It's a magnet in rev-vdW-DF2, with up to 0.3 μB on an atom, and the learned potentials that proposed its structures take no spin. In rev-vdW-DF2's tests of this slab with Cl, CO and an adatom, a finer k-mesh than the energies' moved an energy of adsorption by up to 0.005 eV (0.2%), and more held layers by 0.08 eV (3.8%), where the percentages are of those energies' mean size. The moments lie in the slab's held underside, and the calculated crystal has none. They vary by a few μB a cell with the method and the k-mesh, at little cost in energy. r²SCAN+rVV10 would make the clean slab a stronger magnet, and 10 meV an atom lower than without spin, but that state isn't used.", "method": "Plane-wave PAW DFT. rev-vdW-DF2 made the structures and vibrations, from starts that learned potentials proposed, and r²SCAN+rVV10, optB88-vdW and RPBE are single points on those structures. optB88-vdW is close kin to rev-vdW-DF2, so their agreement shows little, and RPBE has no dispersion, so it binds large fragments too weakly. A star marks what is adsorbed. Each fragment is alone in its cell on a clean face, where a film that grows is crowded and rough. Energies are electronic, with no zero-point energy unless they say so. The slab is Ti54Si36, with its lowest 48 atoms held, in a cell of 1.44 nm² by 25 Å, with a dipole correction. Its k-mesh is 2×2 shifted for structures and 3×3 shifted for energies, which are extrapolated from a Gaussian smearing of 0.2 eV. Each energy had a search for lower electronic states. rev-vdW-DF2's also tested for a magnet, and the other methods have spin only where it found one. Free molecules and solids were relaxed in rev-vdW-DF2 too, in cells and meshes of their own, and each method has one cutoff for them and the slab. Atoms count as bonded within 1.22 times the sum of their covalent radii plus 0.1 Å, and hollows of different stacking aren't told apart. Wavenumbers are with the slab held still, so by the reduced mass the stretch of a bond to one of its atoms is too low, by up to about half where that atom is much the lighter.", "search": "The learned potential PET-MAD relaxed 40 starts, which were made by bringing the free molecule down onto the face, and as that could put its centre on the slab, 24 more that were docked. It then tried 16 changes to the lowest. Another learned potential relaxed 96 more starts. DFT relaxed 2 of the proposed structures.", "known_errors": ["Against 9 binding energies of H, O and small molecules on Ru, Rh and Ir, derived from measurements, the mean absolute error was 0.33 eV (29% of the mean size) in rev-vdW-DF2, 0.49 (43%) in r²SCAN+rVV10, 0.33 (29%) in optB88-vdW and 0.29 (25%) in RPBE. In rev-vdW-DF2, all of them were too strong. RPBE's error is mostly that of NH₃ and two alkanes, which it binds too weakly or not at all. In rev-vdW-DF2, 7 differences between them of over 0.2 eV (0.61 on average) were 25% off, and 100% had the right sign. So rev-vdW-DF2 missed our pass mark (0.2 eV and 25%, with differences under 50% off and 85% right in sign). Trends between faces are barely tested. No measured case had a halogen, a precursor or a large ligand, or was on Mo or a compound.", "A random 75 early fragments were searched again, about three times as hard and from another seed. In rev-vdW-DF2 that found a state over 0.1 eV lower (3% of a mean formation energy) in 6 of them, by at most 0.8 eV. The larger ones among them had had about 50 to 65 starts on PET-MAD, where later ones have 112."], "first_starts_that_became_something_else_on_PET-MAD": {"SiH2Cl* + H*": 9, "SiH3* + Cl*": 7}, "adsorption_energy_eV": {"reaction": "SiH3Cl(g) → SiH3Cl*", "rev-vdW-DF2": -2.65, "r²SCAN+rVV10": -2.79, "optB88-vdW": -2.54, "RPBE": -1.71, "range": "1.08 eV, 45% of their mean size (0.25 eV without RPBE)", "signs": "agree"}, "formation_energy_eV": {"reaction": "SiH4(g) + HCl(g) → SiH3Cl* + H2(g)", "rev-vdW-DF2": -3.4, "r²SCAN+rVV10": -3.58, "optB88-vdW": -3.33, "RPBE": -2.39, "range": "1.19 eV, 37% of their mean size (0.25 eV without RPBE)", "signs": "agree"}, "desorption": {"about": "Whole, by detailed balance with an ideal gas, assuming that every collision sticks with no barrier, on 15 sites a nm². It may react sooner. The adsorbate's atoms vibrate harmonically on a rigid slab, with imaginary modes and those under 50 cm⁻¹ raised to that, which understates the entropy of what is loosely bound.", "°C": [200, 300, 400], "rev-vdW-DF2_zero_point_change_on_adsorbing_eV": -0.0, "free_energy_of_adsorption_at_10_Pa_eV": {"rev-vdW-DF2": [-1.4, -1.15, -0.89], "r²SCAN+rVV10": [-1.55, -1.29, -1.04], "optB88-vdW": [-1.3, -1.04, -0.78], "RPBE": [-0.46, -0.2, 0.05]}, "log10_rate_constant_per_s": {"rev-vdW-DF2": [-10.9, -6.1, -2.8], "r²SCAN+rVV10": [-12.5, -7.4, -3.8], "optB88-vdW": [-9.8, -5.2, -2.0], "RPBE": [-0.9, 2.2, 4.3], "range": [11.6, 9.6, 8.1], "range_without_RPBE": [2.7, 2.2, 1.8]}}, "in_rev-vdW-DF2": {"bonded": "Si to 3 Ti; H to 1 Ti (×2); Cl to 1 Ti", "bonds_to_the_slab_Å": {"Si1–Ti(s)": [2.53, 2.53, 2.92], "H3–Ti(s)": [1.84], "H4–Ti(s)": [1.84], "Cl5–Ti(s)": [2.42]}, "own_bonds_Å": {"Si1–H2": 1.49, "Si1–H3": 1.66, "Si1–H4": 1.66, "Si1–Cl5": 2.37}, "bader_charge_e": -1.05, "bader_charges_e": {"Si1": 1.44, "H2": -0.62, "H3": -0.6, "H4": -0.6, "Cl5": -0.67}, "work_function_eV": {"clean": 4.54, "with_it": 4.75}, "d_band_centre_of_the_bonded_atoms_when_clean_eV": 0.95, "moment_of_the_cell_μB": {"clean": 2.07, "with_it": 0.09}, "largest_move_of_a_slab_atom_Å": 0.25, "wavenumbers_cm-1": "70 91 175 228 258 322 463 475 700 713 1284 1335 1416 1436 2146", "poses_and_their_eV_above_it_on_the_structures_mesh": [["Si to 3 Ti; H to 1 Ti (×2); Cl to 1 Ti", 0.0], ["Si to 3 Ti; H to 1 Ti (×3)", 0.14]], "structure_Å": "Si1 0.00 0.00 1.78; H2 0.42 -0.24 3.19; H3 1.03 1.30 1.64; H4 -0.61 -1.54 1.64; Cl5 -1.97 1.14 2.46; Ti(s) -0.44 -1.53 -0.19; Ti(s) -2.03 1.17 0.04; Ti(s) 1.11 1.15 -0.19"}, "doubts": ["Some of these results are doubtful; see the notes after them."], "notes_on_the_results": {"doubts": ["It has no spin in r²SCAN+rVV10, which would make the slab a stronger magnet. Its energy includes rev-vdW-DF2's change with spin less the clean slab's, of -0.01 eV.", "It had the program's warning on its electronic state: unconfirmed state."]}, "run_times": ["a search for a fragment's poses with the learned potential PET-MAD (95 atoms): 530 s on 16 vCPUs (AMD EPYC).", "relaxations with a learned potential, and not DFT (95 atoms): 12 s on one shared H100.", "rev-vdW-DF2 relaxation of a slab, 3 runs (90 to 95 atoms): 360 to 737 s each on 16 vCPUs (AMD EPYC, Intel Xeon).", "rev-vdW-DF2 single point on a slab, with a search for lower electronic states, 5 runs (90 to 95 atoms): 38 to 9,352 s each on 16 vCPUs (AMD EPYC, Intel Xeon).", "r²SCAN+rVV10 single point on a slab, with a search for lower electronic states, 2 runs (90 to 95 atoms): 334 to 387 s each on 16 vCPUs (Intel Xeon).", "optB88-vdW single point on a slab, with a search for lower electronic states, 2 runs (90 to 95 atoms): 889 to 1,527 s each on 16 vCPUs (AMD EPYC).", "RPBE single point on a slab, with a search for lower electronic states, 2 runs (90 to 95 atoms): 864 to 1,175 s each on 16 vCPUs (AMD EPYC).", "rev-vdW-DF2 force constants of an adsorbate by finite differences in the DFT code (95 atoms): 1,019 s on 16 vCPUs (AMD EPYC)."]}